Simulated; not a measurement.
{"formula": "La2IrPd3Sn4", "space_group": "P-4m2", "property": "optical response and colour of a metal", "method": {"name": "r²SCAN", "program": "dft", "known_error": "In our tests on 21 metals, its reflectance near 633 nm missed the measured one by 4 percentage points in the median, but by 19 to 28 in copper, TiN and AuAl₂, and in an earlier test by 38 in VN."}, "notes": ["The spectrum is that of independent particles, without local fields or spin–orbit coupling. The free electrons' damping isn't calculated, but taken as 0.1 eV. The transitions between bands are smeared by 0.1 eV, and their lifetimes, which would smooth peaks and dips, are left out.", "A reflectance is a flat surface's at normal incidence, and the colour is that of its mirror reflection in daylight. They and ε are means over polarisations. The film is free-standing and has that mean ε, and the sunlight is AM1.5G. The sphere is far smaller than the wavelength, and a value for a range is a mean over photon energy. The dip is the lowest clear local minimum from 390 to 750 nm, and its place is only rough.", "r²SCAN misplaces the f levels of La, so the transitions from or to them are unreliable.", "The lowest plasmon is taken as the first energy at which ε₁ rises through zero with an ε₂ under 2, or under 5 if that zero is sharp. The strongest peak of energy loss can lie far higher. Over 8 eV ε₁ often grazes zero, so the plasmon can be many eV wide, and another zero could have counted. Its energy hasn't been tested against measurement."], "values": {"unscreened_plasma_energy_of_free_electrons_eV": 4.07, "least_unscreened_plasma_energy_over_polarisations_eV": 2.85, "polarisation_of_plasmon_and_onset": "across c", "lowest_plasmon_eV": 12.52, "interband_onset_eV": null, "reflectance_percent": {"450 nm": 36, "550 nm": 52, "633 nm": 52, "650 nm": 54}, "permittivity_at_633_nm": {"ε1": -3.9, "ε2": 13}, "dip_in_reflectance": {"wavelength_nm": 440, "reflectance_percent": 36}, "interband_ε2": {"0.5 eV": 78, "0.75 eV": 39, "1 eV": 24, "1.25 eV": 18, "1.5 eV": 19, "2 eV": 13, "3 eV": 8.7, "5 eV": 7.9}, "plasmonic_quality_−ε1/ε2_at_633_nm": 0.29, "colour_CIELAB": {"L*": 76, "a*": -3, "b*": 15, "C*": 15}, "sunlight_absorbed_by_an_opaque_piece_percent": 42, "daylight_through_a_10_nm_film_percent": 38, "width_of_hyperbolic_range_eV": 0.0, "absorption_of_a_small_sphere_in_water_um2_per_um3": {"400 to 700 nm": 23, "700 to 1350 nm": 6.9}, "mean_interband_ε2_from_800_to_2500_nm": 31}, "structure": {"cell": {"a": 4.579, "c": 10.744}, "sites": [["La", "2g", 0, 0.5, 0.2428], ["Ir", "1a", 0, 0, 0], ["Pd", "1b", 0.5, 0.5, 0], ["Pd", "2g", 0, 0.5, 0.6314], ["Sn", "1c", 0.5, 0.5, 0.5], ["Sn", "1d", 0, 0, 0.5], ["Sn", "2g", 0, 0.5, 0.8747]], "relaxed_in": "r²SCAN", "starting_structure": "a calculated one from the Alexandria database"}, "ground_state": {"method": "r²SCAN", "program": "dft", "energy_above_hull_meV_per_atom": 29, "magnetic_order": "none"}, "notes_on_the_results": {"notes": ["The free electrons' plasma energy is 4.07 eV (4.6 across c and 2.9 along c). The plasmon is given for light polarised across c, where the crystal conducts best. That polarisation's ε₁ first rises through zero at 2.72 eV, but with an ε₂ of 7.4 that is too damped to count as a plasmon. The lowest zero that is sharp, or has little loss, is the plasmon at 12.52 eV.", "Up to 8 eV, the mean ε₂ of the transitions between bands has a local peak of 9.7 at 3.5 eV. For light polarised across c, the ε₂ of the transitions between bands is already over 1 at 0.3 eV, the lowest energy that is looked at, so no onset is given. A clear window, in which it stays under 1 just above the plasmon, is looked for only where the plasmon lies under 5 eV.", "At 633 nm, by axis, ε is −5.5 + 16i across c and −0.69 + 8.7i along c. Depending on the polarisation, it reflects 58% across c and 42% along c, a contrast of 16 points.", "Between 0.5 and 5 eV, a small sphere of it in water absorbs with its most prominent peak at 2.56 eV, where its cross-section for each volume is 31 μm² per μm³ and ε is −2.1 + 7.3i for the polarisation that absorbs most. By 5 eV that cross-section has risen further, to 53. The sphere's plasmon needs ε₁ near −3.5 and a small ε₂.", "From 4.73 eV to 5.61 eV, ε₁ is negative for one polarisation and positive for another, and that is the widest of several such stretches. But to count as hyperbolic it has to be larger in size than ε₂ in both, and no such range is 0.05 eV wide. Within that stretch it comes nearest at 5.04 eV, where ε is 1.2 + 7.0i across c and −2.3 + 9.7i along c."]}, "run_times": {"this_property": ["r²SCAN single point with independent-particle optics (10 atoms, 256 k-points, 128-point k-mesh for the optics, 185 bands, k·p interpolation between the k-points): 2.6 min on 4 vCPUs (AMD EPYC)."]}}